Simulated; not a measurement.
{"formula": "Ag6GeO4(SO4)", "space_group": "I4_1/amd", "property": "Bader charges", "method": {"name": "r²SCAN, with Bader's analysis of the density", "program": "our DFT code", "known_error": "In our tests on over 100 crystals, our DFT code's and VASP's mean charges of an element differed by 0.01 e in the median, and by about 0.3 e at most, in perchlorates, where our DFT code's match a calculation with all the electrons."}, "notes": ["Sites are numbered by element in the order of the structure's list, and are given only where an element's atoms differ by 0.05 e or more.", "A Bader charge is not an oxidation state: in a salt it's usually smaller, and in an alloy it also counts how the atoms share the space.", "Our own script averages the atoms' charges, and gives any maximum of the density on a bond between two like atoms of a non-metal or metalloid to those atoms.", "Electrons between the atoms, as in an electride, count as an atom's unless the density has a maximum there.", "The remaining notes are on the crystal's structure and ground state.", "r²SCAN puts Cu's and Ag's filled d levels too high, so such a compound's gap is typically 0.8 to 1.5 eV too narrow, and can close."], "structure": {"origin_choice": 2, "cell": {"a": 6.981, "c": 18.296}, "sites": [["Ag", "8e", 0, 0.25, 0.1076], ["Ag", "16f", 0.2096, 0, 0], ["Ge", "4a", 0, 0.75, 0.125], ["S", "4b", 0, 0.25, 0.375], ["O", "16h", 0, 0.0413, 0.8209], ["O", "16h", 0, 0.0758, 0.4217]], "relaxed_in": "r²SCAN", "starting_structure": "a measured one from the Crystallography Open Database"}, "values": {"mean_charges_e": {"Ag": 0.63, "Ge": 2.41, "S": 4.03, "O": -1.28}, "charges_of_unlike_sites_e": {"O1": -1.16, "O2": -1.39}, "mean_basin_volumes_Å3": {"Ag": 18.1, "Ge": 7.4, "S": 3.5, "O": 12.9}}, "ground_state": {"method": "r²SCAN", "program": "our DFT code", "energy_above_hull_meV_per_atom": 0, "magnetic_order": "none"}, "run_times": {"this_property": ["Our DFT code, r²SCAN single point with Bader charges (32 atoms, 200 k-points): 26 s on 16 vCPUs (AMD EPYC)."]}}